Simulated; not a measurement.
{"formula": "Ba2MnIr3O12", "space_group": "R-3m", "property": "surface energy and work function", "of": {"face": "(1 0 -1 1)", "terminations": ["O, with 0.5 O (out of 2 O) at 0.12 Å and Ba at 0.22 Å beneath it as cut", "1.5 O (out of 2 O), with 3 O at 1.53 Å beneath it as cut"]}, "method": {"name": "r²SCAN on a slab", "program": "dft", "known_error": "In our r²SCAN tests on four faces of Fe and Ni, work functions were 0.25 to 1.0 eV too low, and Fe's mean surface energy matched measurement; other magnets' are untested."}, "notes": ["The slab was started in the crystal's magnetic order, and no other was tried at the face.", "The surface stress is rough: in our test on one face of a metal, it went from 0.8 to 1.9 N/m with the mesh and the thickness.", "The moments are sizes, for each element's outermost atoms, however deep those lie. Each is within a sphere whose radius is about 0.4 of its atom's shortest bond, so a change in that bond at the face changes the value by that alone.", "The cut isn't flat, but goes round some atoms.", "The cut breaks 16.5 Ba–O (2.83 to 3.10 Å), 4.7 Ir–O (1.95 Å) and 2.4 Mn–O (1.85 Å) bonds per nm², for the two new faces together.", "The slab's two sides differ, so its energy and stress are their means, and any pair of numbers is in the order of the terminations.", "The slab is bare and stoichiometric. A learned potential (PET-OMat) chose its cut and starting positions, from which r²SCAN relaxed it, with its middle held. A reconstruction may have been missed, and no other thickness was tried.", "The values leave out spin–orbit coupling.", "The remaining notes are on the crystal's structure and ground state.", "Without a U, r²SCAN can turn an insulating oxide or halide with moments into a metal.", "The magnetic orders were compared without spin–orbit coupling, which is strong on Ir, and can change which is lowest.", "r²SCAN can give a metal moments that are too large, or that the real one lacks, and can choose the wrong order."], "caution": "Some of these results are doubtful; see the notes after them.", "values": {"mean_surface_energy_J_per_m2": 1.06, "work_function_eV": [4.1, 6.91], "mean_tensile_surface_stress_averaged_over_directions_N_per_m": -0.1, "outer_atoms_move_out_from_slab_middle_A": [{"O": {"least": -0.73, "greatest": 0.14}}, {"O": -0.19}], "moment_within_spheres_of_topmost_atoms_μB": [{"Ir": {"least": 0.31, "greatest": 0.99}, "Mn": 2.5}, {"Ir": {"least": 0.11, "greatest": 0.65}, "Mn": 2.21}], "their_moment_within_spheres_in_the_crystal_μB": [{"Ir": 0.6, "Mn": 2.39}, {"Ir": 0.6, "Mn": 2.39}]}, "structure": {"cell": {"a": 7.043, "c": 16.964}, "sites": [["Ba", "6c", 0, 0, 0.3524], ["Mn", "3a", 0, 0, 0], ["Ir", "9d", 0.5, 0, 0.5], ["O", "18h", 0.1281, 0.8719, 0.9414], ["O", "18h", 0.1334, 0.8666, 0.2014]], "relaxed_in": "r²SCAN", "starting_structure": "a calculated one from the Alexandria database", "slab": {"atoms": 72, "thickness_A": 11.5, "surface_cell": {"a": 6.96, "b": 12.15, "gamma": 90.7}}}, "ground_state": {"method": "r²SCAN", "program": "dft", "energy_above_hull_meV_per_atom": 53, "magnetic_order": "ferrimagnetic"}, "notes_on_the_results": {"notes": ["Relaxing moves O atoms by up to 1.9 Å, so the values are of a face that has rearranged, and may no longer end as it was cut.", "Relaxed in a learned potential, the crystal itself gains a little by distorting, which may have lowered this surface energy by up to 0.10 J/m².", "Another cut of this face gives 1.01 J/m², as the mean of its two sides.", "The remaining notes are on the crystal's structure and ground state.", "The Mn ions lie on a symmetry axis and, by a rough count from the net moment, may have their d level partly filled. Uniform strains that split it led to no clearly lower state, but no run started from a Jahn–Teller distortion that alternates from ion to ion. So r²SCAN could have missed a gap that needs such a distortion, or an order of the orbitals or charges.", "Spin–orbit coupling takes the ground state's density of states at the Fermi level from 0.29 to 0.37 per eV per atom."]}, "run_times": {"this_property": ["The learned potential PET-OMat, first guess at the structure, which DFT may not use (18 atoms): 9 s on 4 vCPUs (AMD EPYC).", "The learned potential PET-OMat, screening and relaxations of candidate slabs, 4 runs (at most 96 atoms): from 2.4 min (1 face) to 15 min (12 faces) on 16 vCPUs (AMD EPYC), summing to 31 min.", "r²SCAN relaxation in a fixed cell, 5 runs (spin-polarised, cell with vacuum): from 83 s (36 atoms, 36 k-points, 8 steps) to 11 min (72 atoms, 18 k-points, 11 steps) on 16 vCPUs (AMD EPYC), summing to 26 min.", "r²SCAN single point, 10 runs (spin-polarised): from 51 s (18 atoms, 768 k-points) to 11 min (72 atoms, 40 k-points, cell with vacuum) on 16 vCPUs, summing to 36 min.", "Together these used 25 vCPU-hours.", "These runs were for 5 cuts of its faces together."]}}